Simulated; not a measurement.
{"pair": "S–Ni", "atomic_numbers": [16, 28], "series": ["Short-range repulsion between S and another atom", "Short-range repulsion between Ni and another atom"], "about": "The energy of two neutral atoms as they're pushed together, over that of the separate atoms in the same method. It sets how an ion scatters and slows in plasma etching, sputtering and implantation. Each value is that of the lowest electronic state found with the nuclei at rest. A real collision can be too fast to stay in that state, and can eject electrons, and in a solid the neighbours change the last few eV.", "method": "All-electron calculations in PySCF, spin-unrestricted, with scalar relativity (spin-free X2C), Gaussian nuclei, density fitting and no spin–orbit coupling. The basis is Dyall's uncontracted all-electron triple-zeta one, to which we added even-tempered diffuse functions, and d and f functions in its gaps. It has no counterpoise correction. Of the functionals, r²SCAN is the main one, and only ωB97M-V has a term for dispersion.", "search": "At each distance r²SCAN searched the spins and the numbers of filled σ, π, δ and φ orbitals, in the like double-zeta basis, with real orbitals and the symmetry C2v. It moved one electron at a time, tried the neighbouring distances' configurations and orbitals, and tried opposite spins on the two atoms. The other methods ranked up to twelve of its configurations within 2 eV of its lowest, in that basis. Its own lowest few and each of theirs were then run in the triple-zeta basis, where each method gives its lowest. They all start from r²SCAN's orbitals, so they can miss a state that it puts higher or lacks, as where Hartree–Fock would part the two spins further, or slide into another of the same symmetry. No solution's stability was tested, so one may be a saddle point, and too high. For each free atom, up to eight within 2 eV were run in every method. A d-block atom was also run from every high-spin filling of its s and d orbitals, and of their hybrids. Under about 100 eV, Hartree–Fock then made a like search of its own for the pair, and gives the lower of its two results. MP2 and CCSD(T) weren't run on that search's states.", "correlated_methods": "CCSD(T) is unrestricted MP2 in the triple-zeta basis, plus the difference between CCSD(T) and MP2 in the double-zeta one, without its highest empty orbitals. For the pair it's the lowest over the configurations that are lowest in r²SCAN, ωB97M-V or MP2. A run with an amplitude over 0.6 has broken down, and isn't counted, for the pair or for an atom. CCSD(T) also needs the same Hartree–Fock determinant in both bases. So under 100 eV it isn't given where a jump in the difference between their MP2 correlation energies suggests otherwise, as at about 0.2% of points. MP2 and CCSD(T) correlate the outer 32 of the 44 electrons, and are given only at distances where a gap still lies between those and the rest. In MP2 tests of four heavy pairs that freeze shallow shells, that raised the repulsion by up to 4% at 20 to 110 eV, and by up to 16% at a few eV.", "formulas": "ZBL, Kr–C and Molière aren't calculations of this pair. They're the general screened Coulomb formulas that simulators of sputtering and implantation use, with the last two on Firsov's screening length, as in SDTrimSP's manual (Mutzke et al., report IPP 2019-02).", "numerical_checks": "A sample of 89 pairs was searched again, about twice as widely. Atoms with open d shells are the hardest to search, and there is one such atom in 39 of those pairs, and two in 14. Of the sample's 1845 distances, the second search was over 0.05 eV lower at 5 (at worst by 0.08 eV, for Mg–La at 2.2 Å, or 4% of its energy of 2.11 eV), and the first at 4 (at worst by 0.12 eV, for Br–Zr at 2 Å, or 7.1% of its energy of -1.67 eV). At 24 test geometries of 12 pairs, a much finer grid, exact integrals on the same density, and dropping fewer nearly dependent functions each moved r²SCAN's repulsion by at most 0.004 eV, and at most 0.7%.", "lab_check": "This sort of pair hasn't been checked against measurements, which we have only for pairs of noble gases. Pairs of noble gases missed our check against 26 curves of 14 pairs, which were fitted to the scattering of fast beams between 1954 and 1974, and mostly come from one review (Leonas, Sov. Phys. Usp. 15, 266 (1973)). At the middles of those curves, from 0.4 to 78 eV, r²SCAN's closest approach is off by a mean 5.4% (the mark was 5%, the signed mean is +3.7% and the worst 13%), CCSD(T)'s by 5.4% and the ZBL formula's by 9.7%. In its changes between pairs, of a mean 0.61 Å, r²SCAN is off by 21% (the mark was a third), with the right sign in 219 of the 222 over 0.1 Å.", "doubts": ["Some of these results are doubtful; see the notes after them."], "free_atoms_in_r²SCAN": {"S": {"spin": 2, "highest_filled_level_eV": -6.39}, "Ni": {"spin": 2, "highest_filled_level_eV": -5.01}}, "energies_eV": [{"distance_Å": 0.2, "r²SCAN": 8531.0, "LDA": 8513.5, "PBE0": 8527.5, "ωB97M-V": 8531.9, "Hartree–Fock": 8536.5, "MP2": 8533.3, "CCSD(T)": 8532.5, "ZBL": 8405.8, "Kr–C": 8531.9, "Molière": 8253.6}, {"distance_Å": 0.25, "r²SCAN": 5340.0, "LDA": 5326.2, "PBE0": 5337.0, "ωB97M-V": 5340.5, "Hartree–Fock": 5344.5, "MP2": 5341.7, "CCSD(T)": 5340.8, "ZBL": 5228.1, "Kr–C": 5374.9, "Molière": 5288.7}, {"distance_Å": 0.3, "r²SCAN": 3487.3, "LDA": 3476.2, "PBE0": 3485.6, "ωB97M-V": 3488.8, "Hartree–Fock": 3493.1, "MP2": 3489.8, "CCSD(T)": 3489.2, "ZBL": 3438.5, "Kr–C": 3581.8, "Molière": 3616.2}, {"distance_Å": 0.35, "r²SCAN": 2345.1, "LDA": 2334.5, "PBE0": 2343.7, "ωB97M-V": 2346.0, "Hartree–Fock": 2352.4, "MP2": 2346.8, "CCSD(T)": 2346.9, "ZBL": 2356.9, "Kr–C": 2483.3, "Molière": 2588.6}, {"distance_Å": 0.4, "r²SCAN": 1622.3, "LDA": 1613.5, "PBE0": 1621.0, "ωB97M-V": 1623.0, "Hartree–Fock": 1627.1, "MP2": 1623.4, "CCSD(T)": 1623.2, "ZBL": 1668.6, "Kr–C": 1773.8, "Molière": 1915.5}, {"distance_Å": 0.45, "r²SCAN": 1160.5, "LDA": 1153.0, "PBE0": 1159.4, "ωB97M-V": 1161.2, "Hartree–Fock": 1164.5, "MP2": 1161.3, "CCSD(T)": 1161.1, "ZBL": 1212.5, "Kr–C": 1297.4, "Molière": 1452.4}, {"distance_Å": 0.5, "r²SCAN": 856.9, "LDA": 850.5, "PBE0": 856.0, "ωB97M-V": 857.6, "Hartree–Fock": 860.6, "MP2": 857.6, "CCSD(T)": 857.4, "ZBL": 900.2, "Kr–C": 967.7, "Molière": 1121.6}, {"distance_Å": 0.6, "r²SCAN": 491.7, "LDA": 486.7, "PBE0": 491.5, "ωB97M-V": 492.6, "Hartree–Fock": 496.5, "MP2": 493.1, "CCSD(T)": 492.6, "ZBL": 522.1, "Kr–C": 564.3, "Molière": 695.4}, {"distance_Å": 0.7, "r²SCAN": 272.8, "LDA": 268.9, "PBE0": 272.8, "ωB97M-V": 273.5, "Hartree–Fock": 278.2, "MP2": 272.3, "CCSD(T)": 273.3, "ZBL": 318.9, "Kr–C": 345.8, "Molière": 446.7}, {"distance_Å": 0.8, "r²SCAN": 152.3, "LDA": 149.1, "PBE0": 152.4, "ωB97M-V": 152.9, "Hartree–Fock": 157.2, "MP2": 151.5, "CCSD(T)": 152.4, "ZBL": 202.5, "Kr–C": 220.2, "Molière": 293.8}, {"distance_Å": 0.9, "r²SCAN": 88.42, "LDA": 85.61, "PBE0": 88.58, "ωB97M-V": 88.85, "Hartree–Fock": 93.19, "MP2": 87.45, "CCSD(T)": 88.45, "ZBL": 132.4, "Kr–C": 144.4, "Molière": 196.6}, {"distance_Å": 1.0, "r²SCAN": 53.01, "LDA": 50.65, "PBE0": 53.37, "ωB97M-V": 53.8, "Hartree–Fock": 58.16, "MP2": 52.13, "CCSD(T)": 53.42, "ZBL": 88.66, "Kr–C": 96.99, "Molière": 133.3}, {"distance_Å": 1.1, "r²SCAN": 31.93, "LDA": 29.68, "PBE0": 32.45, "ωB97M-V": 32.85, "Hartree–Fock": 37.71, "MP2": 31.09, "CCSD(T)": 32.51, "ZBL": 60.58, "Kr–C": 66.32, "Molière": 91.28}, {"distance_Å": 1.2, "r²SCAN": 18.48, "LDA": 16.37, "PBE0": 19.04, "ωB97M-V": 19.37, "Hartree–Fock": 24.94, "MP2": 17.77, "CCSD(T)": 19.15, "ZBL": 42.12, "Kr–C": 46.01, "Molière": 63.04}, {"distance_Å": 1.3, "r²SCAN": 9.777, "LDA": 7.808, "PBE0": 10.38, "ωB97M-V": 10.65, "Hartree–Fock": 16.32, "MP2": 9.421, "CCSD(T)": 10.52, "ZBL": 29.74, "Kr–C": 32.29, "Molière": 43.85}, {"distance_Å": 1.4, "r²SCAN": 4.107, "LDA": 2.266, "PBE0": 4.722, "ωB97M-V": 4.954, "Hartree–Fock": 10.54, "MP2": 4.075, "CCSD(T)": 4.887, "ZBL": 21.3, "Kr–C": 22.87, "Molière": 30.68}, {"distance_Å": 1.5, "r²SCAN": 0.477, "LDA": -1.245, "PBE0": 1.092, "ωB97M-V": 1.297, "Hartree–Fock": 6.601, "CCSD(T)": 1.26, "ZBL": 15.45, "Kr–C": 16.32, "Molière": 21.58}, {"distance_Å": 1.6, "r²SCAN": -1.761, "LDA": -3.376, "PBE0": -1.155, "ωB97M-V": -0.968, "Hartree–Fock": 3.934, "CCSD(T)": -1.002, "ZBL": 11.35, "Kr–C": 11.72, "Molière": 15.24}, {"distance_Å": 1.8, "r²SCAN": -3.709, "LDA": -5.154, "PBE0": -3.14, "ωB97M-V": -2.96, "Hartree–Fock": 0.942, "MP2": -2.86, "CCSD(T)": -3.079, "ZBL": 6.322, "Kr–C": 6.133, "Molière": 7.692}], "closest_approach": {"about": "The turning point of a head-on collision with that energy in the centre-of-mass frame, by interpolating each method's energies.", "values": [{"energy_eV": 1, "distance_Å": {"r²SCAN": 1.482, "LDA": 1.431, "PBE0": 1.503, "ωB97M-V": 1.511, "Hartree–Fock": 1.793, "MP2": 1.498, "CCSD(T)": 1.509, "ZBL": 2.524, "Kr–C": 2.383, "Molière": 2.417}, "formulas'_errors_in_%_of_r²SCAN's_distance": {"ZBL": 70.3, "Kr–C": 60.8, "Molière": 63.1}, "of_the_methods_but_Hartree–Fock": {"spread_in_%_of_r²SCAN's_distance": 5.4, "against_ZBL": "all stop the atoms closer together"}}, {"energy_eV": 3, "distance_Å": {"r²SCAN": 1.426, "LDA": 1.384, "PBE0": 1.442, "ωB97M-V": 1.448, "Hartree–Fock": 1.644, "MP2": 1.428, "CCSD(T)": 1.446, "ZBL": 2.076, "Kr–C": 2.026, "Molière": 2.081}, "formulas'_errors_in_%_of_r²SCAN's_distance": {"ZBL": 45.6, "Kr–C": 42.1, "Molière": 46.0}, "of_the_methods_but_Hartree–Fock": {"spread_in_%_of_r²SCAN's_distance": 4.5, "against_ZBL": "all stop the atoms closer together"}}, {"energy_eV": 10, "distance_Å": {"r²SCAN": 1.297, "LDA": 1.27, "PBE0": 1.305, "ωB97M-V": 1.309, "Hartree–Fock": 1.412, "MP2": 1.291, "CCSD(T)": 1.308, "ZBL": 1.642, "Kr–C": 1.649, "Molière": 1.723}, "formulas'_errors_in_%_of_r²SCAN's_distance": {"ZBL": 26.6, "Kr–C": 27.1, "Molière": 32.8}, "of_the_methods_but_Hartree–Fock": {"spread_in_%_of_r²SCAN's_distance": 3.0, "against_ZBL": "all stop the atoms closer together"}}, {"energy_eV": 30, "distance_Å": {"r²SCAN": 1.112, "LDA": 1.098, "PBE0": 1.115, "ωB97M-V": 1.118, "Hartree–Fock": 1.155, "MP2": 1.107, "CCSD(T)": 1.116, "ZBL": 1.297, "Kr–C": 1.321, "Molière": 1.406}, "formulas'_errors_in_%_of_r²SCAN's_distance": {"ZBL": 16.7, "Kr–C": 18.8, "Molière": 26.5}, "of_the_methods_but_Hartree–Fock": {"spread_in_%_of_r²SCAN's_distance": 1.8, "against_ZBL": "all stop the atoms closer together"}}, {"energy_eV": 100, "distance_Å": {"r²SCAN": 0.877, "LDA": 0.871, "PBE0": 0.877, "ωB97M-V": 0.878, "Hartree–Fock": 0.886, "MP2": 0.875, "CCSD(T)": 0.877, "ZBL": 0.969, "Kr–C": 0.992, "Molière": 1.076}, "formulas'_errors_in_%_of_r²SCAN's_distance": {"ZBL": 10.6, "Kr–C": 13.2, "Molière": 22.7}, "of_the_methods_but_Hartree–Fock": {"spread_in_%_of_r²SCAN's_distance": 0.7, "against_ZBL": "all stop the atoms closer together"}}, {"energy_eV": 300, "distance_Å": {"r²SCAN": 0.684, "LDA": 0.682, "PBE0": 0.684, "ωB97M-V": 0.684, "Hartree–Fock": 0.687, "MP2": 0.684, "CCSD(T)": 0.684, "ZBL": 0.713, "Kr–C": 0.731, "Molière": 0.795}, "formulas'_errors_in_%_of_r²SCAN's_distance": {"ZBL": 4.3, "Kr–C": 6.9, "Molière": 16.3}, "of_the_methods_but_Hartree–Fock": {"spread_in_%_of_r²SCAN's_distance": 0.4, "against_ZBL": "all stop the atoms closer together"}}, {"energy_eV": 1000, "distance_Å": {"r²SCAN": 0.4741, "LDA": 0.4729, "PBE0": 0.4739, "ωB97M-V": 0.4742, "Hartree–Fock": 0.4747, "MP2": 0.4742, "CCSD(T)": 0.4742, "ZBL": 0.482, "Kr–C": 0.4942, "Molière": 0.523}, "formulas'_errors_in_%_of_r²SCAN's_distance": {"ZBL": 1.7, "Kr–C": 4.3, "Molière": 10.4}, "of_the_methods_but_Hartree–Fock": {"spread_in_%_of_r²SCAN's_distance": 0.3, "against_ZBL": "all stop the atoms closer together"}}, {"energy_eV": 3000, "distance_Å": {"r²SCAN": 0.3186, "LDA": 0.3181, "PBE0": 0.3185, "ωB97M-V": 0.3186, "Hartree–Fock": 0.3188, "MP2": 0.3187, "CCSD(T)": 0.3186, "ZBL": 0.3175, "Kr–C": 0.3236, "Molière": 0.3272}, "formulas'_errors_in_%_of_r²SCAN's_distance": {"ZBL": -0.3, "Kr–C": 1.6, "Molière": 2.7}, "of_the_methods_but_Hartree–Fock": {"spread_in_%_of_r²SCAN's_distance": 0.2, "against_ZBL": "all stop the atoms farther apart"}}]}, "momentum_transfer_cross_section": {"about": "The classical scattering integral of 1 − cos θ over the impact area, at that energy in the centre-of-mass frame, by our own quadrature. A calculated curve counts only where it's positive, so the pair's attraction is left out. The nuclear stopping is the energy that the moving atom loses to one at rest, integrated over the impact area, and so is that area times half its loss in a head-on collision. It's for the elements' mean masses, and leaves out electronic stopping.", "values": [{"energy_eV": 100, "area_Å²": {"r²SCAN": 2.84, "LDA": 2.8, "PBE0": 2.85, "ωB97M-V": 2.85, "MP2": 2.82, "CCSD(T)": 2.85, "ZBL": 3.54, "Kr–C": 3.72, "Molière": 4.32}, "formulas'_errors_in_%_of_r²SCAN's_area": {"ZBL": 24.7, "Kr–C": 30.7, "Molière": 51.9}, "nuclear_stopping": {"S on Ni": {"energy_in_the_laboratory_eV": 155, "eV_Å²": {"r²SCAN": 201.0, "ZBL": 250.0}}, "Ni on S": {"energy_in_the_laboratory_eV": 283, "eV_Å²": {"r²SCAN": 368.0, "ZBL": 459.0}}}}, {"energy_eV": 300, "area_Å²": {"r²SCAN": 1.75, "LDA": 1.74, "PBE0": 1.75, "ωB97M-V": 1.75, "MP2": 1.75, "CCSD(T)": 1.75, "ZBL": 1.99, "Kr–C": 2.09, "Molière": 2.48}, "formulas'_errors_in_%_of_r²SCAN's_area": {"ZBL": 13.5, "Kr–C": 19.3, "Molière": 41.5}, "nuclear_stopping": {"S on Ni": {"energy_in_the_laboratory_eV": 464, "eV_Å²": {"r²SCAN": 371.0, "ZBL": 421.0}}, "Ni on S": {"energy_in_the_laboratory_eV": 849, "eV_Å²": {"r²SCAN": 680.0, "ZBL": 771.0}}}}, {"energy_eV": 1000, "area_Å²": {"r²SCAN": 0.921, "LDA": 0.916, "PBE0": 0.92, "ωB97M-V": 0.921, "MP2": 0.922, "CCSD(T)": 0.921, "ZBL": 0.953, "Kr–C": 1.0, "Molière": 1.16}, "formulas'_errors_in_%_of_r²SCAN's_area": {"ZBL": 3.5, "Kr–C": 8.9, "Molière": 26.1}, "nuclear_stopping": {"S on Ni": {"energy_in_the_laboratory_eV": 1546, "eV_Å²": {"r²SCAN": 651.0, "ZBL": 673.0}}, "Ni on S": {"energy_in_the_laboratory_eV": 2831, "eV_Å²": {"r²SCAN": 1190.0, "ZBL": 1230.0}}}}, {"energy_eV": 3000, "area_Å²": {"r²SCAN": 0.434, "LDA": 0.432, "PBE0": 0.433, "ωB97M-V": 0.434, "MP2": 0.434, "CCSD(T)": 0.434, "ZBL": 0.438, "Kr–C": 0.458, "Molière": 0.492}, "formulas'_errors_in_%_of_r²SCAN's_area": {"ZBL": 1.0, "Kr–C": 5.7, "Molière": 13.5}, "nuclear_stopping": {"S on Ni": {"energy_in_the_laboratory_eV": 4639, "eV_Å²": {"r²SCAN": 919.0, "ZBL": 928.0}}, "Ni on S": {"energy_in_the_laboratory_eV": 8492, "eV_Å²": {"r²SCAN": 1680.0, "ZBL": 1700.0}}}}]}, "electronic_states": {"about": "In r²SCAN. The screening is the energy as a share of the bare nuclei's repulsion. The spin is the excess of electrons with one spin over those with the other, or 2S. Where S² is well over S(S + 1), the determinant mixes several spin states, and its spin needn't be the true ground state's. Other methods' spins are given where their lowest configuration's differs. A dipole is positive if the second atom's end is. The next configuration's energy is over the lowest's, and is given only where one that was run lies within 1 eV. It has to differ in its numbers of σ, π, δ or φ electrons, or of doubly filled orbitals.", "values": [{"distance_Å": 0.2, "screening": 0.264, "electrons": "20 σ, 20 π, 4 δ", "spin": 0, "S²": 0.6, "highest_filled_level_eV": -4.17, "dipole_D": -1.16, "next_configuration_eV": 0.62, "starts_tried": 12}, {"distance_Å": 0.25, "screening": 0.207, "electrons": "20 σ, 20 π, 4 δ", "spin": 0, "S²": 0.0, "highest_filled_level_eV": -5.08, "dipole_D": -5.33, "starts_tried": 8}, {"distance_Å": 0.3, "screening": 0.162, "electrons": "20 σ, 20 π, 4 δ", "spin": 4, "S²": 6.01, "highest_filled_level_eV": -2.59, "dipole_D": -3.56, "starts_tried": 14}, {"distance_Å": 0.35, "screening": 0.127, "electrons": "20 σ, 20 π, 4 δ", "spin": 0, "S²": 0.0, "highest_filled_level_eV": -2.93, "dipole_D": -0.52, "starts_tried": 10}, {"distance_Å": 0.4, "screening": 0.101, "electrons": "20 σ, 20 π, 4 δ", "spin": 0, "S²": 0.0, "highest_filled_level_eV": -5.66, "dipole_D": -0.61, "starts_tried": 6}, {"distance_Å": 0.45, "screening": 0.081, "electrons": "20 σ, 20 π, 4 δ", "spin": 0, "S²": 0.0, "highest_filled_level_eV": -5.75, "dipole_D": -0.28, "starts_tried": 5}, {"distance_Å": 0.5, "screening": 0.0664, "electrons": "20 σ, 20 π, 4 δ", "spin": 0, "S²": 0.0, "highest_filled_level_eV": -5.95, "dipole_D": 0.27, "starts_tried": 5}, {"distance_Å": 0.6, "screening": 0.0457, "electrons": "20 σ, 20 π, 4 δ", "spin": 0, "S²": 0.13, "highest_filled_level_eV": -6.39, "dipole_D": 3.55, "starts_tried": 8}, {"distance_Å": 0.7, "screening": 0.0296, "electrons": "20 σ, 20 π, 4 δ", "spin": 0, "S²": 0.0, "highest_filled_level_eV": -6.19, "dipole_D": 4.92, "starts_tried": 7}, {"distance_Å": 0.8, "screening": 0.0189, "electrons": "20 σ, 20 π, 4 δ", "spin": 0, "S²": 0.0, "highest_filled_level_eV": -5.85, "dipole_D": 3.81, "next_configuration_eV": 0.71, "starts_tried": 8}, {"distance_Å": 0.9, "screening": 0.0123, "electrons": "20 σ, 20 π, 4 δ", "spin": 0, "S²": 0.0, "highest_filled_level_eV": -5.58, "dipole_D": 3.12, "next_configuration_eV": 0.14, "starts_tried": 10}, {"distance_Å": 1.0, "screening": 0.00822, "electrons": "21 σ, 19 π, 4 δ", "spin": 2, "S²": 2.01, "highest_filled_level_eV": -5.29, "dipole_D": 0.98, "next_configuration_eV": 0.52, "starts_tried": 11}, {"distance_Å": 1.1, "screening": 0.00544, "electrons": "22 σ, 18 π, 4 δ", "spin": 2, "S²": 2.01, "highest_filled_level_eV": -5.43, "dipole_D": 0.78, "next_configuration_eV": 0.27, "starts_tried": 12}, {"distance_Å": 1.2, "screening": 0.00344, "electrons": "22 σ, 18 π, 4 δ", "spin": 2, "S²": 2.01, "highest_filled_level_eV": -5.67, "dipole_D": 1.33, "next_configuration_eV": 0.8, "starts_tried": 26}, {"distance_Å": 1.3, "screening": 0.00197, "electrons": "22 σ, 18 π, 4 δ", "spin": 2, "S²": 2.01, "highest_filled_level_eV": -5.81, "dipole_D": 1.7, "starts_tried": 30}, {"distance_Å": 1.4, "screening": 0.000891, "electrons": "22 σ, 18 π, 4 δ", "spin": 2, "S²": 2.01, "highest_filled_level_eV": -5.88, "dipole_D": 2.02, "spin_in_other_methods": {"MP2": 0}, "starts_tried": 30}, {"distance_Å": 1.5, "screening": 0.000111, "electrons": "22 σ, 18 π, 4 δ", "spin": 2, "S²": 2.01, "highest_filled_level_eV": -5.91, "dipole_D": 2.35, "spin_in_other_methods": {"MP2": 0}, "starts_tried": 30}, {"distance_Å": 1.6, "screening": -0.000437, "electrons": "22 σ, 18 π, 4 δ", "spin": 2, "S²": 2.01, "highest_filled_level_eV": -5.92, "dipole_D": 2.69, "spin_in_other_methods": {"MP2": 0}, "starts_tried": 34}, {"distance_Å": 1.8, "screening": -0.00104, "electrons": "22 σ, 18 π, 4 δ", "spin": 2, "S²": 2.01, "highest_filled_level_eV": -5.68, "dipole_D": 3.4, "next_configuration_eV": 0.65, "starts_tried": 34}]}, "convergence_with_the_basis": [{"distance_Å": 0.3, "r²SCAN_eV": {"double_zeta": 3525.2, "triple_zeta": 3487.3, "quadruple_zeta": 3484.6}, "triple_over_quadruple_in_%": 0.1}, {"distance_Å": 0.7, "r²SCAN_eV": {"double_zeta": 275.8, "triple_zeta": 272.8, "quadruple_zeta": 272.6}, "triple_over_quadruple_in_%": 0.1}, {"distance_Å": 1.1, "r²SCAN_eV": {"double_zeta": 32.78, "triple_zeta": 31.93, "quadruple_zeta": 31.85}, "triple_over_quadruple_in_%": 0.2}, {"distance_Å": 1.4, "r²SCAN_eV": {"double_zeta": 4.437, "triple_zeta": 4.107, "quadruple_zeta": 4.091}, "triple_over_quadruple_in_%": 0.4}], "against_VASP": {"about": "How close VASP's PAW files can come. These are other runs than those above: r²SCAN without spin and with Fermi smearing of 0.3 eV, for the pair and its atoms, so that both codes treat spin and occupations alike. The values are free energies. VASP had its PBE-made files, a cubic box of 11 Å and the stated cutoff. Its error is against PySCF with all electrons, and includes those of its frozen cores, its overlapping spheres, its cutoff and its box, and that of PySCF's basis. The box's reached 3.5% in tests with Cs, at 3 eV. VASP's error is given as a percentage only where the all-electron repulsion is over 3 eV. A null is a run that didn't converge or finish, as VASP's may not where its spheres overlap far.", "values": [{"distance_Å": 0.8, "all_electrons_eV": 151.4, "VASP_eV": {"S and Ni at 400 eV": 98.68, "S and Ni_pv at 400 eV": 105.2, "S_h and Ni_sv_GW at 900 eV": 98.15}, "error_in_%": {"S and Ni at 400 eV": -34.8, "S and Ni_pv at 400 eV": -30.6, "S_h and Ni_sv_GW at 900 eV": -35.2}}, {"distance_Å": 0.9, "all_electrons_eV": 87.45, "VASP_eV": {"S and Ni at 400 eV": 64.24, "S and Ni_pv at 400 eV": 62.99, "S_h and Ni_sv_GW at 900 eV": 63.75}, "error_in_%": {"S and Ni at 400 eV": -26.5, "S and Ni_pv at 400 eV": -28.0, "S_h and Ni_sv_GW at 900 eV": -27.1}}, {"distance_Å": 1.0, "all_electrons_eV": 52.22, "VASP_eV": {"S and Ni at 400 eV": 43.51, "S and Ni_pv at 400 eV": 40.42, "S_h and Ni_sv_GW at 900 eV": 43.03}, "error_in_%": {"S and Ni at 400 eV": -16.7, "S and Ni_pv at 400 eV": -22.6, "S_h and Ni_sv_GW at 900 eV": -17.6}}, {"distance_Å": 1.1, "all_electrons_eV": 31.22, "VASP_eV": {"S and Ni at 400 eV": 29.58, "S and Ni_pv at 400 eV": 26.69, "S_h and Ni_sv_GW at 900 eV": 28.42}, "error_in_%": {"S and Ni at 400 eV": -5.3, "S and Ni_pv at 400 eV": -14.5, "S_h and Ni_sv_GW at 900 eV": -9.0}}, {"distance_Å": 1.2, "all_electrons_eV": 17.88, "VASP_eV": {"S and Ni at 400 eV": 18.75, "S and Ni_pv at 400 eV": 16.75, "S_h and Ni_sv_GW at 900 eV": 17.3}, "error_in_%": {"S and Ni at 400 eV": 4.9, "S and Ni_pv at 400 eV": -6.3, "S_h and Ni_sv_GW at 900 eV": -3.2}}, {"distance_Å": 1.3, "all_electrons_eV": 9.202, "VASP_eV": {"S and Ni at 400 eV": 10.29, "S and Ni_pv at 400 eV": 9.246, "S_h and Ni_sv_GW at 900 eV": 9.135}, "error_in_%": {"S and Ni at 400 eV": 11.8, "S and Ni_pv at 400 eV": 0.5, "S_h and Ni_sv_GW at 900 eV": -0.7}}, {"distance_Å": 1.4, "all_electrons_eV": 3.545, "VASP_eV": {"S and Ni at 400 eV": 4.275, "S and Ni_pv at 400 eV": 3.786, "S_h and Ni_sv_GW at 900 eV": 3.536}, "error_in_%": {"S and Ni at 400 eV": 20.6, "S and Ni_pv at 400 eV": 6.8, "S_h and Ni_sv_GW at 900 eV": -0.2}}, {"distance_Å": 1.5, "all_electrons_eV": -0.074, "VASP_eV": {"S and Ni at 400 eV": 0.328, "S and Ni_pv at 400 eV": 0.078, "S_h and Ni_sv_GW at 900 eV": -0.078}}, {"distance_Å": 1.6, "all_electrons_eV": -2.305, "VASP_eV": {"S and Ni at 400 eV": -2.106, "S and Ni_pv at 400 eV": -2.244, "S_h and Ni_sv_GW at 900 eV": -2.302}}, {"distance_Å": 1.8, "all_electrons_eV": -4.267, "VASP_eV": {"S and Ni at 400 eV": -4.212, "S and Ni_pv at 400 eV": -4.256, "S_h and Ni_sv_GW at 900 eV": -4.256}}, {"distance_Å": 2.0, "all_electrons_eV": -4.527, "VASP_eV": {"S and Ni at 400 eV": -4.495, "S and Ni_pv at 400 eV": -4.518, "S_h and Ni_sv_GW at 900 eV": -4.513}}]}, "notes_on_the_results": {"doubts": ["The free Ni atom was run several times, for different pairs, and ended in determinants within 0.001 eV of each other, which differ in how its open shell is filled. Their highest filled levels run from -5.02 to -4.99 eV, so that level is unsure by 0.6%.", "At 0.6, 1.8 Å a coupled-cluster amplitude is over 0.25, so one determinant describes the pair poorly, and MP2 and CCSD(T) are less sure there."]}, "run_times": ["a free atom's levels in PySCF, in r²SCAN and then Hartree–Fock, to choose its frozen core, 2 runs (1 atoms): 3 to 14 s each on 16 vCPUs (AMD EPYC).", "all-electron runs of a free atom in PySCF: a search of its configurations in r²SCAN, and then LDA, PBE0, ωB97M-V, Hartree–Fock, MP2 and CCSD(T), 2 runs (1 atoms): 11 to 123 s each on 16 vCPUs (AMD EPYC).", "all-electron runs of the pair at each distance in PySCF: a search of its configurations in r²SCAN, and then LDA, PBE0, ωB97M-V, Hartree–Fock, MP2 and CCSD(T) (2 atoms): 3,162 s on 16 vCPUs (AMD EPYC).", "a search of the pair's configurations, in all-electron Hartree–Fock in PySCF (2 atoms): 615 s on 16 vCPUs (AMD EPYC).", "all-electron runs of a free atom in PySCF, from each high-spin filling of its s and d orbitals: r²SCAN, LDA, PBE0, ωB97M-V, Hartree–Fock, MP2 and CCSD(T) (1 atoms): 142 s on 16 vCPUs (AMD EPYC).", "all-electron r²SCAN single points without spin in PySCF, of the pair and its atoms (2 atoms): 120 s on 16 vCPUs (Intel Xeon)."]}